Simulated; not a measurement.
{"material": "Bi on InGaP₂(110)", "family": "semiconductors under one contact", "design": {"semiconductor": "InGaP2", "face": "(110)", "contact": "Bi"}, "name": "Bi on InGaP₂(110)", "semiconductor": "InGaP2", "semiconductor_face": "(110)", "contact": "Bi", "contact_structure": "arsenic type", "contact_space_group": "R-3m", "spin": "none, so any magnetic order is left out", "terminating_element": null, "segregated_element": null, "method": "Periodic cells of alternating semiconductor and contact, each with two interfaces and its own orientation of the contact, which takes the strain. The learned potential PET-MAD chose each cell's endings and arrangement. Our DFT code then relaxed all but the semiconductor's middle in r²SCAN (PAW, 480 eV). A barrier joins r²SCAN's Fermi level to the bulk's HSE06 band edges through the electrostatic potential in that middle, with spin–orbit coupling in the valence edge. It and the interface energy are means of the cell's two interfaces. The interface energy is against the bulk semiconductor and the strained contact, whose strain energy is the learned potential's, at the chemical potentials given, which are in the middle of any range that is left free, and against the pure element for any added atoms. That with no reservoir has each cell at the potentials that favour it least, of those that the two crystals allow with the difference between the two mixed elements held as given. A relaxation has settled once its forces are under 0.12 eV/Å and the next step promises under 0.03 eV, or once they are under 0.35 eV/Å and two steps have gained under 0.03 eV.", "check_against_measurements": {"summary": "The calculated electron barriers were compared with 84 published values, for cleanly laid metals and a few silicides on 16 semiconductors, and their difference between two semiconductors under one contact was 0.42 eV off (root mean square), or 0.38 eV without two partly finished cases. Diamond, SiC, GaN and ZnO were then set aside, as their barriers had been 0.6 to 1.2 eV off in separate checks of changing the contact, and on the other eleven it was 0.30 eV off, against 0.58 eV for predicting none, with barriers that were 0.16 eV too low on average, and nearly 0.4 eV on ZnS, ZnTe and CdTe. The difference between two contacts on one III–V crystal was worse than predicting none, and so was that between two nitrides or other such compounds on Si or Ge. On Ge, counting a later comparison, six of the seven contacts that were calculated under 0.35 eV measure 0.49 to 0.60. The ordered alloys, InAs, GaSb, AlSb, AlP, BP, BAs, BeTe, CdSe, the polar faces of CdS, compound contacts on any of these but Si and Ge, hole barriers, interface energies and the effect of changing the face are unchecked.", "properties": {"electron barrier": {"bar": "missed, with an error in a change of 0.42 eV, against a bar of 0.40 and 1.50 for predicting no change, once two partly finished cases are counted", "least_change_taken_as_resolved": "0.45 eV"}}, "failed": {"a barrier's change between two contacts on one III–V crystal": "an error in a change of 0.22 eV, against a bar of 0.40 and 0.17 for predicting no change", "a barrier's change between two nitrides or other such compounds on Si or Ge": "an error in a change of 0.36 eV, against a bar of 0.40 and 0.26 for predicting no change"}}, "notes": ["every interface is clean and at 0 K; the search lets the outer 3 to 4 Å of each crystal mix, which for a reactive metal can take up most or all of the contact, as that may be only 11 Å thick", "the search is short and can miss the lowest arrangement, and the barriers have no image lowering or band bending", "the k-mesh is shifted to leave out the zone's centre, so states at a band's very edge aren't sampled; a negative barrier means that the Fermi level lies in the band, and its size is rough", "VASP supplied the band edges' small steps from the k-mesh to the true extrema, and the spin–orbit shift", "the two mixed elements' chemical potentials differ as the energies of formation of InP and GaP do, or as nearly as the contact allows", "InGaP₂ is an ordered crystal, which stands for the alloy with equal parts"], "electron_barrier_eV": 0.87, "hole_barrier_eV": 0.86, "hse06_band_gap_eV": 1.73, "interface_energy_J_per_m2": 0.56, "interface_energy_with_no_reservoir_J_per_m2": 0.57, "values_are": "means over the cells", "cells_without_a_result": 0, "barrier_standard_error_eV": 0.08, "barrier_standard_error_is": "from the 0.14 eV by which such a contact's cells usually scatter", "chemical_potentials_against_the_elements_eV": {"In": -0.35, "Ga": -0.64, "P": -0.35, "Bi": 0.0}, "cells": [{"contact_face": "(0001)", "contact_strains_percent": [2.0, 0.9], "area_angstrom2": 91.5, "formula": "Bi36Ga24In28P52", "electron_barrier_eV": 0.89, "hole_barrier_eV": 0.85, "interface_energy_J_per_m2": 0.47, "k_mesh": [4, 2, 1], "largest_force_eV_per_angstrom": 0.062, "relaxation_settled": true, "thickest_mixed_layer_angstrom": 0.0, "contact_atoms": 36, "contact_atoms_over_3.6_angstrom_from_the_semiconductors": 20, "structure_from_the_learned_potential": {"lattice_angstrom": [[-8.004, 0.0, 0.0], [-4.002, -11.427, 0.0], [-3.909, -1.043, 41.758]], "species": ["Bi", "Bi", "Bi", "Bi", "Bi", "Bi", "Bi", "Bi", "In", "In", "In", "In", "P", "P", "P", "P", "P", "P", "P", "P", "Ga", "Ga", "Ga", "Ga", "In", "In", "In", "In", "P", "P", "P", "P", "Ga", "P", "Ga", "P", "Ga", "P", "Ga", "P", "P", "In", "P", "In", "P", "In", "P", "In", "Ga", "P", "Ga", "P", "Ga", "P", "Ga", "P", "P", "In", "P", "In", "P", "In", "P", "In", "Ga", "P", "Ga", "P", "Ga", "P", "Ga", "P", "P", "In", "P", "In", "P", "In", "P", "In", "Ga", "P", "Ga", "P", "Ga", "P", "Ga", "P", "P", "P", "P", "P", "In", "In", "In", "In", "Ga", "Ga", "Ga", "Ga", "P", "P", "P", "P", "P", "P", "P", "P", "In", "In", "In", "In", "Bi", "Bi", "Bi", "Bi", "Bi", "Bi", "Bi", "Bi", "Bi", "Bi", "Bi", "Bi", "Bi", "Bi", "Bi", "Bi", "Bi", "Bi", "Bi", "Bi", "Bi", "Bi", "Bi", "Bi", "Bi", "Bi", "Bi", "Bi"], "cartesian_positions_angstrom": [[-5.961, -4.048, -14.775], [-2.016, -4.04, -14.78], [-5.962, -9.743, -14.771], [-10.024, -9.745, -14.772], [-3.992, -0.508, -14.458], [-7.994, -0.555, -14.448], [-3.986, -6.282, -14.443], [-7.996, -6.23, -14.449], [-5.984, -2.925, -12.07], [-2.002, -2.927, -12.072], [-5.99, -8.633, -12.061], [-9.998, -8.64, -12.065], [-3.991, -1.334, -11.909], [-7.996, -7.064, -11.906], [-7.995, -1.371, -11.89], [-3.99, -7.066, -11.876], [-5.993, -4.418, -10.021], [-5.994, -10.136, -10.021], [-1.997, -4.418, -10.022], [-10.0, -10.136, -10.02], [-7.998, -5.703, -9.972], [-3.996, 0.011, -9.966], [-7.998, -0.004, -9.964], [-3.995, -5.709, -9.951], [-6.0, -8.576, -8.019], [-5.999, -2.862, -8.018], [-9.999, -8.576, -8.019], [-1.996, -2.862, -8.018], [-7.999, -7.026, -7.993], [-3.997, -1.315, -7.99], [-7.999, -1.316, -7.983], [-3.997, -7.031, -7.979], [-8.004, -5.714, -6.003], [-10.005, -10.119, -6.003], [-4.002, -5.714, -6.003], [-6.003, -10.119, -6.003], [-4.002, 0.0, -6.003], [-6.003, -4.406, -6.003], [0.0, 0.0, -6.003], [-2.001, -4.406, -6.003], [-8.004, -7.021, -4.002], [-10.005, -8.57, -4.002], [-4.002, -7.021, -4.002], [-6.003, -8.57, -4.002], [-4.002, -1.308, -4.002], [-6.003, -2.857, -4.002], [-8.004, -1.308, -4.002], [-2.001, -2.857, -4.002], [-8.004, -5.714, -2.001], [-10.005, -10.119, -2.001], [-4.002, -5.714, -2.001], [-6.003, -10.119, -2.001], [-4.002, 0.0, -2.001], [-6.003, -4.406, -2.001], [0.0, 0.0, -2.001], [-2.001, -4.406, -2.001], [-8.004, -7.021, 0.0], [-10.005, -8.57, 0.0], [-4.002, -7.021, 0.0], [-6.003, -8.57, 0.0], [-4.002, -1.308, 0.0], [-6.003, -2.857, 0.0], [-8.004, -1.308, 0.0], [-2.001, -2.857, 0.0], [-8.004, -5.714, 2.001], [-10.005, -10.119, 2.001], [-4.002, -5.714, 2.001], [-6.003, -10.119, 2.001], [-4.002, 0.0, 2.001], [-6.003, -4.406, 2.001], [0.0, 0.0, 2.001], [-2.001, -4.406, 2.001], [-8.004, -7.021, 4.002], [-10.005, -8.57, 4.002], [-4.002, -7.021, 4.002], [-6.003, -8.57, 4.002], [-4.002, -1.308, 4.002], [-6.003, -2.857, 4.002], [-8.004, -1.308, 4.002], [-2.001, -2.857, 4.002], [-8.004, -5.714, 6.003], [-10.005, -10.119, 6.003], [-4.002, -5.714, 6.003], [-6.003, -10.119, 6.003], [-4.002, 0.0, 6.003], [-6.003, -4.406, 6.003], [0.0, 0.0, 6.003], [-2.001, -4.406, 6.003], [-4.005, -1.321, 7.976], [-8.008, -7.032, 7.985], [-4.005, -7.032, 7.981], [-8.008, -1.316, 7.99], [-10.01, -8.579, 8.021], [-6.008, -2.866, 8.022], [-2.004, -2.867, 8.022], [-6.006, -8.579, 8.021], [-4.01, -0.004, 9.949], [-8.012, -5.71, 9.962], [-8.012, 0.004, 9.97], [-4.01, -5.725, 9.965], [-10.009, -10.14, 10.021], [-6.014, -10.138, 10.023], [-6.008, -4.43, 10.021], [-2.01, -4.43, 10.022], [-4.013, -1.366, 11.871], [-4.01, -7.092, 11.891], [-8.015, -7.059, 11.9], [-8.014, -1.357, 11.903], [-10.007, -8.652, 12.075], [-6.023, -8.648, 12.076], [-2.014, -2.932, 12.066], [-6.014, -2.936, 12.068], [-4.01, -0.578, 14.437], [-8.012, -0.52, 14.445], [-4.011, -6.264, 14.448], [-8.014, -6.232, 14.449], [-9.98, -9.771, 14.782], [-2.032, -4.039, 14.779], [-6.044, -9.77, 14.785], [-5.99, -4.041, 14.776], [-7.944, -7.996, 18.043], [-3.944, -5.716, 18.099], [-7.943, -3.414, 18.048], [-3.939, -1.126, 18.08], [-3.937, -10.286, 18.09], [-1.284, -1.142, 19.652], [-9.274, -10.267, 19.642], [-5.303, -7.998, 19.639], [-9.268, -5.707, 19.632], [-5.29, -3.413, 19.624], [-6.615, -10.288, 22.149], [-10.618, -8.008, 22.126], [-6.638, -5.706, 22.131], [-2.597, -3.44, 22.137], [-6.638, -1.148, 22.143], [-7.964, -3.429, 23.743], [-3.962, -1.157, 23.68], [-3.958, -10.279, 23.728], [-7.965, -7.99, 23.7], [-3.97, -5.723, 23.683]]}, "structure_relaxed_in_r2scan": {"lattice_angstrom": [[-8.004, 0.0, 0.0], [-4.002, -11.427, 0.0], [-3.932, -1.059, 41.691]], "species": ["Bi", "Bi", "Bi", "Bi", "Bi", "Bi", "Bi", "Bi", "In", "In", "In", "In", "P", "P", "P", "P", "P", "P", "P", "P", "Ga", "Ga", "Ga", "Ga", "In", "In", "In", "In", "P", "P", "P", "P", "Ga", "P", "Ga", "P", "Ga", "P", "Ga", "P", "P", "In", "P", "In", "P", "In", "P", "In", "Ga", "P", "Ga", "P", "Ga", "P", "Ga", "P", "P", "In", "P", "In", "P", "In", "P", "In", "Ga", "P", "Ga", "P", "Ga", "P", "Ga", "P", "P", "In", "P", "In", "P", "In", "P", "In", "Ga", "P", "Ga", "P", "Ga", "P", "Ga", "P", "P", "P", "P", "P", "In", "In", "In", "In", "Ga", "Ga", "Ga", "Ga", "P", "P", "P", "P", "P", "P", "P", "P", "In", "In", "In", "In", "Bi", "Bi", "Bi", "Bi", "Bi", "Bi", "Bi", "Bi", "Bi", "Bi", "Bi", "Bi", "Bi", "Bi", "Bi", "Bi", "Bi", "Bi", "Bi", "Bi", "Bi", "Bi", "Bi", "Bi", "Bi", "Bi", "Bi", "Bi"], "cartesian_positions_angstrom": [[-5.969, -4.047, -14.784], [-2.023, -4.026, -14.774], [-5.932, -9.753, -14.783], [-10.061, -9.756, -14.772], [-3.994, -0.448, -14.455], [-7.997, -0.566, -14.439], [-3.985, -6.24, -14.431], [-8.008, -6.192, -14.461], [-5.986, -2.93, -12.082], [-2.007, -2.929, -12.075], [-5.992, -8.639, -12.081], [-10.002, -8.646, -12.075], [-3.997, -1.336, -11.929], [-8.0, -7.07, -11.932], [-7.999, -1.381, -11.888], [-3.994, -7.073, -11.884], [-5.995, -4.421, -10.029], [-5.998, -10.135, -10.032], [-2.0, -4.422, -10.026], [-10.001, -10.137, -10.024], [-8.0, -5.713, -9.982], [-3.998, 0.002, -9.972], [-8.0, -0.006, -9.966], [-3.998, -5.717, -9.953], [-6.002, -8.58, -8.023], [-6.001, -2.865, -8.022], [-10.0, -8.578, -8.021], [-1.997, -2.865, -8.021], [-8.001, -7.028, -7.996], [-3.999, -1.319, -7.992], [-8.001, -1.318, -7.984], [-4.0, -7.036, -7.98], [-8.004, -5.714, -6.003], [-10.005, -10.119, -6.003], [-4.002, -5.714, -6.003], [-6.003, -10.119, -6.003], [-4.002, 0.0, -6.003], [-6.003, -4.406, -6.003], [0.0, 0.0, -6.003], [-2.001, -4.406, -6.003], [-8.004, -7.021, -4.002], [-10.005, -8.57, -4.002], [-4.002, -7.021, -4.002], [-6.003, -8.57, -4.002], [-4.002, -1.308, -4.002], [-6.003, -2.857, -4.002], [-8.004, -1.308, -4.002], [-2.001, -2.857, -4.002], [-8.004, -5.714, -2.001], [-10.005, -10.119, -2.001], [-4.002, -5.714, -2.001], [-6.003, -10.119, -2.001], [-4.002, 0.0, -2.001], [-6.003, -4.406, -2.001], [0.0, 0.0, -2.001], [-2.001, -4.406, -2.001], [-8.004, -7.021, 0.0], [-10.005, -8.57, 0.0], [-4.002, -7.021, 0.0], [-6.003, -8.57, 0.0], [-4.002, -1.308, 0.0], [-6.003, -2.857, 0.0], [-8.004, -1.308, 0.0], [-2.001, -2.857, 0.0], [-8.004, -5.714, 2.001], [-10.005, -10.119, 2.001], [-4.002, -5.714, 2.001], [-6.003, -10.119, 2.001], [-4.002, 0.0, 2.001], [-6.003, -4.406, 2.001], [0.0, 0.0, 2.001], [-2.001, -4.406, 2.001], [-8.004, -7.021, 4.002], [-10.005, -8.57, 4.002], [-4.002, -7.021, 4.002], [-6.003, -8.57, 4.002], [-4.002, -1.308, 4.002], [-6.003, -2.857, 4.002], [-8.004, -1.308, 4.002], [-2.001, -2.857, 4.002], [-8.004, -5.714, 6.003], [-10.005, -10.119, 6.003], [-4.002, -5.714, 6.003], [-6.003, -10.119, 6.003], [-4.002, 0.0, 6.003], [-6.003, -4.406, 6.003], [0.0, 0.0, 6.003], [-2.001, -4.406, 6.003], [-4.004, -1.323, 7.981], [-8.007, -7.034, 7.991], [-4.004, -7.032, 7.988], [-8.007, -1.316, 7.997], [-10.009, -8.58, 8.024], [-6.007, -2.866, 8.024], [-2.002, -2.868, 8.026], [-6.004, -8.58, 8.025], [-4.005, -0.008, 9.958], [-8.007, -5.716, 9.973], [-8.008, -0.003, 9.985], [-4.006, -5.723, 9.973], [-10.005, -10.138, 10.03], [-6.01, -10.137, 10.032], [-6.007, -4.425, 10.028], [-2.004, -4.425, 10.034], [-4.009, -1.367, 11.889], [-4.007, -7.097, 11.901], [-8.008, -7.057, 11.929], [-8.008, -1.358, 11.938], [-9.999, -8.648, 12.082], [-6.019, -8.651, 12.09], [-2.009, -2.932, 12.087], [-6.007, -2.938, 12.083], [-4.018, -0.543, 14.441], [-7.996, -0.481, 14.467], [-4.003, -6.276, 14.451], [-8.008, -6.176, 14.458], [-9.974, -9.746, 14.783], [-2.057, -4.043, 14.791], [-6.041, -9.77, 14.792], [-5.952, -4.047, 14.783], [-7.961, -8.005, 17.977], [-3.963, -5.7, 18.044], [-7.96, -3.407, 17.998], [-3.945, -1.116, 18.046], [-3.953, -10.295, 18.05], [-1.296, -1.149, 19.65], [-9.278, -10.262, 19.636], [-5.314, -7.996, 19.61], [-9.277, -5.714, 19.598], [-5.3, -3.406, 19.615], [-6.604, -10.281, 22.125], [-10.608, -8.008, 22.09], [-6.634, -5.7, 22.107], [-2.589, -3.436, 22.135], [-6.632, -1.151, 22.146], [-7.945, -3.444, 23.769], [-3.946, -1.143, 23.694], [-3.937, -10.268, 23.74], [-7.958, -7.987, 23.692], [-3.959, -5.735, 23.691]]}}, {"contact_face": "(10-11)", "contact_strains_percent": [0.5, -3.6], "area_angstrom2": 114.3, "formula": "Bi41Ga30In35P64", "electron_barrier_eV": 0.87, "hole_barrier_eV": 0.86, "interface_energy_J_per_m2": 0.63, "rough_electron_barriers_at_the_semiconductors_upper_and_lower_faces_from_the_field_in_its_middle_eV": [0.97, 0.77], "k_mesh": [4, 2, 1], "largest_force_eV_per_angstrom": 0.061, "relaxation_settled": true, "thickest_mixed_layer_angstrom": 0.0, "contact_atoms": 41, "contact_atoms_over_3.6_angstrom_from_the_semiconductors": 24, "structure_from_the_learned_potential": {"lattice_angstrom": [[-8.004, 5.714, 0.0], [-4.002, -11.427, 0.0], [1.915, -2.992, 40.357]], "species": ["Bi", "Bi", "Bi", "Bi", "Bi", "Bi", "Bi", "Bi", "Bi", "In", "In", "In", "In", "In", "P", "P", "P", "P", "P", "P", "P", "P", "Ga", "P", "Ga", "Ga", "Ga", "Ga", "In", "In", "In", "In", "In", "P", "P", "P", "P", "P", "Ga", "P", "Ga", "P", "Ga", "P", "Ga", "P", "Ga", "P", "P", "In", "P", "In", "P", "In", "P", "In", "P", "In", "Ga", "P", "Ga", "P", "Ga", "P", "Ga", "P", "Ga", "P", "P", "In", "P", "In", "P", "In", "P", "In", "P", "In", "Ga", "P", "Ga", "P", "Ga", "P", "Ga", "P", "Ga", "P", "P", "In", "P", "In", "P", "In", "P", "In", "P", "In", "Ga", "P", "Ga", "P", "Ga", "P", "Ga", "P", "Ga", "P", "P", "P", "P", "P", "P", "In", "In", "In", "In", "In", "Ga", "Ga", "Ga", "Ga", "P", "Ga", "P", "P", "P", "P", "P", "P", "P", "P", "P", "In", "In", "In", "In", "In", "Bi", "Bi", "Bi", "Bi", "Bi", "Bi", "Bi", "Bi", "Bi", "Bi", "Bi", "Bi", "Bi", "Bi", "Bi", "Bi", "Bi", "Bi", "Bi", "Bi", "Bi", "Bi", "Bi", "Bi", "Bi", "Bi", "Bi", "Bi", "Bi", "Bi", "Bi", "Bi"], "cartesian_positions_angstrom": [[-6.638, 3.548, -14.863], [-9.943, -3.467, -14.912], [-2.041, -4.27, -14.769], [-1.658, 1.213, -14.466], [-8.082, -0.93, -14.491], [-8.178, -6.034, -14.436], [-4.457, 0.047, -14.004], [-4.796, -5.334, -13.954], [-8.089, 4.995, -12.644], [-5.564, 2.285, -12.356], [-1.927, -2.898, -12.185], [-6.007, -8.544, -12.1], [-5.871, -3.151, -12.098], [-10.11, -2.839, -12.084], [-8.094, -7.062, -11.93], [-4.065, -6.912, -11.905], [-4.003, -1.427, -11.868], [-7.919, -1.569, -11.89], [-6.006, 1.273, -10.063], [-1.957, -4.416, -10.113], [-2.035, 1.316, -10.046], [-10.005, -4.364, -10.026], [-7.974, -0.053, -10.036], [-6.021, -4.449, -9.935], [-4.014, -0.057, -9.937], [-8.024, -5.732, -9.958], [-4.003, -5.688, -9.91], [-7.995, 5.832, -9.87], [-6.005, 2.828, -8.048], [-1.989, -2.905, -8.057], [-9.978, -2.842, -7.993], [-6.006, -8.57, -8.014], [-6.015, -2.847, -7.994], [-8.006, 4.388, -8.007], [-7.995, -1.288, -7.998], [-3.985, -1.342, -7.964], [-8.023, -7.041, -7.985], [-3.987, -7.035, -7.97], [-8.004, -5.714, -6.003], [-6.003, 1.308, -6.003], [-8.004, 0.0, -6.003], [-10.005, -4.406, -6.003], [-4.002, -5.714, -6.003], [-2.001, 1.308, -6.003], [-4.002, 0.0, -6.003], [-6.003, -4.406, -6.003], [0.0, 0.0, -6.003], [-2.001, -4.406, -6.003], [-8.004, -7.021, -4.002], [-6.003, 2.857, -4.002], [-8.004, -1.308, -4.002], [-10.005, -2.857, -4.002], [-4.002, -7.021, -4.002], [-6.003, -8.57, -4.002], [-4.002, -1.308, -4.002], [-6.003, -2.857, -4.002], [-8.004, 4.406, -4.002], [-2.001, -2.857, -4.002], [-8.004, -5.714, -2.001], [-6.003, 1.308, -2.001], [-8.004, 0.0, -2.001], [-10.005, -4.406, -2.001], [-4.002, -5.714, -2.001], [-2.001, 1.308, -2.001], [-4.002, 0.0, -2.001], [-6.003, -4.406, -2.001], [0.0, 0.0, -2.001], [-2.001, -4.406, -2.001], [-8.004, -7.021, 0.0], [-6.003, 2.857, 0.0], [-8.004, -1.308, 0.0], [-10.005, -2.857, 0.0], [-4.002, -7.021, 0.0], [-6.003, -8.57, 0.0], [-4.002, -1.308, 0.0], [-6.003, -2.857, 0.0], [-8.004, 4.406, 0.0], [-2.001, -2.857, 0.0], [-8.004, -5.714, 2.001], [-6.003, 1.308, 2.001], [-8.004, 0.0, 2.001], [-10.005, -4.406, 2.001], [-4.002, -5.714, 2.001], [-2.001, 1.308, 2.001], [-4.002, 0.0, 2.001], [-6.003, -4.406, 2.001], [0.0, 0.0, 2.001], [-2.001, -4.406, 2.001], [-8.004, -7.021, 4.002], [-6.003, 2.857, 4.002], [-8.004, -1.308, 4.002], [-10.005, -2.857, 4.002], [-4.002, -7.021, 4.002], [-6.003, -8.57, 4.002], [-4.002, -1.308, 4.002], [-6.003, -2.857, 4.002], [-8.004, 4.406, 4.002], [-2.001, -2.857, 4.002], [-8.004, -5.714, 6.003], [-6.003, 1.308, 6.003], [-8.004, 0.0, 6.003], [-10.005, -4.406, 6.003], [-4.002, -5.714, 6.003], [-2.001, 1.308, 6.003], [-4.002, 0.0, 6.003], [-6.003, -4.406, 6.003], [0.0, 0.0, 6.003], [-2.001, -4.406, 6.003], [-4.005, -1.337, 7.98], [-8.011, -7.039, 7.981], [-8.015, -1.33, 7.976], [-7.998, 4.407, 7.987], [-4.0, -7.003, 8.01], [-10.013, -2.852, 8.001], [-6.013, 2.851, 8.002], [-5.998, -8.573, 8.03], [-6.018, -2.884, 8.036], [-1.99, -2.87, 8.033], [-4.022, 0.008, 9.938], [-7.95, 5.74, 9.95], [-8.062, -5.757, 9.981], [-8.039, -0.07, 9.978], [-6.056, 1.237, 9.944], [-3.995, -5.674, 10.002], [-9.975, -4.353, 10.027], [-1.982, 1.27, 10.016], [-6.05, -4.457, 10.042], [-1.968, -4.383, 10.084], [-8.11, -7.302, 11.817], [-4.046, -1.388, 11.848], [-4.022, -7.012, 11.948], [-7.895, 4.54, 11.976], [-8.035, -1.278, 12.048], [-6.19, 2.611, 12.055], [-5.983, -8.659, 12.065], [-6.083, -2.941, 12.075], [-1.922, -2.755, 12.079], [-10.089, -2.956, 12.195], [-7.278, 0.524, 13.975], [-11.16, -5.205, 13.995], [-4.163, -0.558, 14.374], [-8.267, -6.665, 14.372], [-3.885, -6.013, 14.467], [-6.358, -4.3, 14.676], [-6.207, -9.64, 14.822], [-2.126, -3.519, 14.88], [-9.139, 0.212, 17.495], [-5.111, -2.639, 17.473], [-5.139, -7.397, 17.528], [-1.163, -0.728, 17.402], [-9.18, -4.55, 17.449], [-5.151, 2.116, 17.393], [-3.768, -0.289, 18.973], [-7.797, 2.509, 18.967], [-7.77, -2.338, 18.976], [-7.834, -7.033, 18.958], [-3.777, -5.1, 19.039], [-3.793, -9.935, 19.006], [-10.611, -1.622, 21.485], [-6.664, -4.486, 21.432], [-6.633, -9.243, 21.475], [-2.578, -2.594, 21.479], [-10.735, -6.307, 21.435], [-6.684, 0.267, 21.371], [-5.267, -2.165, 22.888], [-9.238, 0.606, 23.044], [-9.3, -4.144, 23.003], [-5.346, 2.547, 22.896], [-5.271, -6.953, 22.967], [-1.301, -0.309, 23.06]]}, "structure_relaxed_in_r2scan": {"lattice_angstrom": [[-8.004, 5.714, 0.0], [-4.002, -11.427, 0.0], [2.025, -3.045, 40.265]], "species": ["Bi", "Bi", "Bi", "Bi", "Bi", "Bi", "Bi", "Bi", "Bi", "In", "In", "In", "In", "In", "P", "P", "P", "P", "P", "P", "P", "P", "Ga", "P", "Ga", "Ga", "Ga", "Ga", "In", "In", "In", "In", "In", "P", "P", "P", "P", "P", "Ga", "P", "Ga", "P", "Ga", "P", "Ga", "P", "Ga", "P", "P", "In", "P", "In", "P", "In", "P", "In", "P", "In", "Ga", "P", "Ga", "P", "Ga", "P", "Ga", "P", "Ga", "P", "P", "In", "P", "In", "P", "In", "P", "In", "P", "In", "Ga", "P", "Ga", "P", "Ga", "P", "Ga", "P", "Ga", "P", "P", "In", "P", "In", "P", "In", "P", "In", "P", "In", "Ga", "P", "Ga", "P", "Ga", "P", "Ga", "P", "Ga", "P", "P", "P", "P", "P", "P", "In", "In", "In", "In", "In", "Ga", "Ga", "Ga", "Ga", "P", "Ga", "P", "P", "P", "P", "P", "P", "P", "P", "P", "In", "In", "In", "In", "In", "Bi", "Bi", "Bi", "Bi", "Bi", "Bi", "Bi", "Bi", "Bi", "Bi", "Bi", "Bi", "Bi", "Bi", "Bi", "Bi", "Bi", "Bi", "Bi", "Bi", "Bi", "Bi", "Bi", "Bi", "Bi", "Bi", "Bi", "Bi", "Bi", "Bi", "Bi", "Bi"], "cartesian_positions_angstrom": [[-6.649, 3.596, -14.86], [-9.974, -3.458, -14.906], [-2.067, -4.291, -14.793], [-1.679, 1.199, -14.444], [-8.096, -0.955, -14.521], [-8.197, -6.028, -14.44], [-4.458, -0.012, -13.993], [-4.792, -5.377, -13.958], [-8.095, 5.006, -12.628], [-5.555, 2.256, -12.396], [-1.911, -2.921, -12.212], [-5.999, -8.528, -12.099], [-5.859, -3.168, -12.12], [-10.09, -2.83, -12.077], [-8.109, -7.079, -11.934], [-4.049, -6.91, -11.892], [-3.988, -1.451, -11.855], [-7.897, -1.567, -11.904], [-6.007, 1.28, -10.076], [-1.951, -4.421, -10.109], [-2.04, 1.322, -10.051], [-10.003, -4.363, -10.029], [-7.967, -0.059, -10.043], [-6.022, -4.451, -9.942], [-4.019, -0.056, -9.943], [-8.026, -5.74, -9.966], [-3.999, -5.685, -9.905], [-8.001, 5.859, -9.852], [-6.003, 2.828, -8.054], [-1.984, -2.906, -8.062], [-9.975, -2.844, -7.997], [-6.004, -8.569, -8.015], [-6.014, -2.848, -8.0], [-8.005, 4.388, -8.008], [-7.993, -1.29, -7.998], [-3.984, -1.343, -7.963], [-8.022, -7.039, -7.984], [-3.986, -7.037, -7.966], [-8.004, -5.714, -6.003], [-6.003, 1.308, -6.003], [-8.004, 0.0, -6.003], [-10.005, -4.406, -6.003], [-4.002, -5.714, -6.003], [-2.001, 1.308, -6.003], [-4.002, 0.0, -6.003], [-6.003, -4.406, -6.003], [0.0, 0.0, -6.003], [-2.001, -4.406, -6.003], [-8.004, -7.021, -4.002], [-6.003, 2.857, -4.002], [-8.004, -1.308, -4.002], [-10.005, -2.857, -4.002], [-4.002, -7.021, -4.002], [-6.003, -8.57, -4.002], [-4.002, -1.308, -4.002], [-6.003, -2.857, -4.002], [-8.004, 4.406, -4.002], [-2.001, -2.857, -4.002], [-8.004, -5.714, -2.001], [-6.003, 1.308, -2.001], [-8.004, 0.0, -2.001], [-10.005, -4.406, -2.001], [-4.002, -5.714, -2.001], [-2.001, 1.308, -2.001], [-4.002, 0.0, -2.001], [-6.003, -4.406, -2.001], [0.0, 0.0, -2.001], [-2.001, -4.406, -2.001], [-8.004, -7.021, 0.0], [-6.003, 2.857, 0.0], [-8.004, -1.308, 0.0], [-10.005, -2.857, 0.0], [-4.002, -7.021, 0.0], [-6.003, -8.57, 0.0], [-4.002, -1.308, 0.0], [-6.003, -2.857, 0.0], [-8.004, 4.406, 0.0], [-2.001, -2.857, 0.0], [-8.004, -5.714, 2.001], [-6.003, 1.308, 2.001], [-8.004, 0.0, 2.001], [-10.005, -4.406, 2.001], [-4.002, -5.714, 2.001], [-2.001, 1.308, 2.001], [-4.002, 0.0, 2.001], [-6.003, -4.406, 2.001], [0.0, 0.0, 2.001], [-2.001, -4.406, 2.001], [-8.004, -7.021, 4.002], [-6.003, 2.857, 4.002], [-8.004, -1.308, 4.002], [-10.005, -2.857, 4.002], [-4.002, -7.021, 4.002], [-6.003, -8.57, 4.002], [-4.002, -1.308, 4.002], [-6.003, -2.857, 4.002], [-8.004, 4.406, 4.002], [-2.001, -2.857, 4.002], [-8.004, -5.714, 6.003], [-6.003, 1.308, 6.003], [-8.004, 0.0, 6.003], [-10.005, -4.406, 6.003], [-4.002, -5.714, 6.003], [-2.001, 1.308, 6.003], [-4.002, 0.0, 6.003], [-6.003, -4.406, 6.003], [0.0, 0.0, 6.003], [-2.001, -4.406, 6.003], [-4.007, -1.337, 7.985], [-8.011, -7.04, 7.986], [-8.014, -1.331, 7.975], [-8.002, 4.405, 7.985], [-4.003, -7.003, 8.011], [-10.015, -2.851, 8.002], [-6.015, 2.852, 8.004], [-5.998, -8.577, 8.041], [-6.019, -2.89, 8.044], [-1.994, -2.872, 8.036], [-4.014, 0.008, 9.947], [-7.945, 5.735, 9.95], [-8.06, -5.769, 9.995], [-8.04, -0.073, 9.98], [-6.052, 1.237, 9.946], [-3.994, -5.684, 10.012], [-9.973, -4.357, 10.028], [-1.979, 1.272, 10.038], [-6.048, -4.462, 10.055], [-1.973, -4.381, 10.086], [-8.121, -7.304, 11.852], [-4.054, -1.366, 11.88], [-4.027, -7.046, 11.947], [-7.894, 4.519, 11.97], [-8.038, -1.287, 12.044], [-6.188, 2.587, 12.073], [-5.996, -8.687, 12.123], [-6.072, -2.928, 12.077], [-1.942, -2.757, 12.088], [-10.084, -2.985, 12.204], [-7.266, 0.492, 13.975], [-11.143, -5.241, 13.973], [-4.131, -0.573, 14.414], [-8.28, -6.528, 14.36], [-3.937, -6.068, 14.458], [-6.327, -4.213, 14.697], [-6.328, -9.659, 14.895], [-2.09, -3.663, 14.859], [-9.134, 0.2, 17.452], [-5.075, -2.612, 17.468], [-5.133, -7.372, 17.481], [-1.145, -0.662, 17.307], [-9.142, -4.533, 17.407], [-5.152, 2.147, 17.3], [-3.745, -0.255, 18.953], [-7.802, 2.494, 18.932], [-7.726, -2.382, 19.007], [-7.823, -7.059, 18.942], [-3.752, -5.116, 19.042], [-3.768, -9.932, 18.985], [-10.61, -1.598, 21.435], [-6.696, -4.44, 21.424], [-6.652, -9.206, 21.47], [-2.575, -2.567, 21.459], [-10.768, -6.271, 21.4], [-6.718, 0.316, 21.327], [-5.28, -2.134, 22.881], [-9.268, 0.622, 23.058], [-9.345, -4.128, 23.013], [-5.374, 2.57, 22.9], [-5.242, -6.942, 22.986], [-1.299, -0.284, 23.077]]}}, {"contact_face": "(01-12)", "contact_strains_percent": [6.9, -3.5], "area_angstrom2": 91.5, "formula": "Bi40Ga24In28P52", "electron_barrier_eV": 0.87, "hole_barrier_eV": 0.87, "interface_energy_J_per_m2": 0.6, "k_mesh": [4, 2, 1], "largest_force_eV_per_angstrom": 0.097, "relaxation_settled": true, "thickest_mixed_layer_angstrom": 0.0, "contact_atoms": 40, "contact_atoms_over_3.6_angstrom_from_the_semiconductors": 24, "structure_from_the_learned_potential": {"lattice_angstrom": [[4.002, 5.714, 0.0], [-12.006, 5.714, 0.0], [-4.279, -0.124, 42.59]], "species": ["Bi", "Bi", "Bi", "Bi", "Bi", "Bi", "Bi", "Bi", "P", "P", "P", "P", "In", "In", "In", "In", "P", "P", "P", "P", "Ga", "Ga", "Ga", "Ga", "In", "In", "In", "In", "P", "P", "P", "P", "Ga", "P", "Ga", "P", "Ga", "P", "Ga", "P", "P", "In", "P", "In", "P", "In", "P", "In", "Ga", "P", "Ga", "P", "Ga", "P", "Ga", "P", "P", "In", "P", "In", "P", "In", "P", "In", "Ga", "P", "Ga", "P", "Ga", "P", "Ga", "P", "P", "In", "P", "In", "P", "In", "P", "In", "Ga", "P", "Ga", "P", "Ga", "P", "Ga", "P", "P", "P", "P", "P", "In", "In", "In", "In", "Ga", "Ga", "Ga", "Ga", "P", "P", "P", "P", "In", "In", "In", "In", "P", "P", "P", "P", "Bi", "Bi", "Bi", "Bi", "Bi", "Bi", "Bi", "Bi", "Bi", "Bi", "Bi", "Bi", "Bi", "Bi", "Bi", "Bi", "Bi", "Bi", "Bi", "Bi", "Bi", "Bi", "Bi", "Bi", "Bi", "Bi", "Bi", "Bi", "Bi", "Bi", "Bi", "Bi"], "cartesian_positions_angstrom": [[-0.6, 4.349, -14.848], [-5.846, 2.484, -14.877], [-11.772, 5.518, -14.395], [-6.457, 7.274, -14.761], [-9.218, 8.596, -14.955], [-8.046, 4.668, -14.651], [-3.447, 5.592, -14.706], [-2.188, 1.669, -14.678], [-3.941, 4.548, -12.002], [-7.97, 10.161, -11.889], [-0.054, 4.398, -12.02], [-8.031, 4.275, -11.916], [-2.062, 2.867, -11.908], [-6.056, 8.468, -12.022], [1.99, 2.95, -12.016], [-5.887, 2.946, -11.96], [-9.982, 7.047, -10.056], [-6.018, 6.964, -9.999], [-2.01, 1.266, -9.98], [-1.959, 7.035, -10.023], [-3.964, 5.734, -9.986], [-7.975, 11.473, -9.944], [-0.008, 5.688, -9.999], [-8.026, 5.688, -9.997], [-2.008, 2.855, -8.002], [-6.007, 8.553, -8.02], [-9.994, 8.576, -8.015], [-1.983, 8.581, -8.009], [-7.989, 10.127, -7.988], [-3.988, 4.424, -7.991], [-0.001, 4.391, -7.994], [-8.014, 4.393, -7.995], [-8.004, 5.714, -6.003], [-6.003, 7.021, -6.003], [-4.002, 5.714, -6.003], [-2.001, 7.021, -6.003], [4.002, 5.714, -6.003], [-10.005, 7.021, -6.003], [0.0, 5.714, -6.003], [-2.001, 1.308, -6.003], [-8.004, 4.406, -4.002], [-6.003, 8.57, -4.002], [-4.002, 4.406, -4.002], [-6.003, 2.857, -4.002], [-8.004, 10.119, -4.002], [2.001, 2.857, -4.002], [0.0, 4.406, -4.002], [-2.001, 2.857, -4.002], [-8.004, 5.714, -2.001], [-6.003, 7.021, -2.001], [-4.002, 5.714, -2.001], [-2.001, 7.021, -2.001], [4.002, 5.714, -2.001], [-10.005, 7.021, -2.001], [0.0, 5.714, -2.001], [-2.001, 1.308, -2.001], [-8.004, 4.406, 0.0], [-6.003, 8.57, 0.0], [-4.002, 4.406, 0.0], [-6.003, 2.857, 0.0], [-8.004, 10.119, 0.0], [2.001, 2.857, 0.0], [0.0, 4.406, 0.0], [-2.001, 2.857, 0.0], [-8.004, 5.714, 2.001], [-6.003, 7.021, 2.001], [-4.002, 5.714, 2.001], [-2.001, 7.021, 2.001], [4.002, 5.714, 2.001], [-10.005, 7.021, 2.001], [0.0, 5.714, 2.001], [-2.001, 1.308, 2.001], [-8.004, 4.406, 4.002], [-6.003, 8.57, 4.002], [-4.002, 4.406, 4.002], [-6.003, 2.857, 4.002], [-8.004, 10.119, 4.002], [2.001, 2.857, 4.002], [0.0, 4.406, 4.002], [-2.001, 2.857, 4.002], [-8.004, 5.714, 6.003], [-6.003, 7.021, 6.003], [-4.002, 5.714, 6.003], [-2.001, 7.021, 6.003], [4.002, 5.714, 6.003], [-10.005, 7.021, 6.003], [0.0, 5.714, 6.003], [-2.001, 1.308, 6.003], [-4.011, 4.385, 7.981], [0.01, 4.409, 7.984], [-8.022, 10.104, 7.994], [-8.0, 4.422, 7.998], [-5.996, 8.578, 8.012], [-2.016, 8.565, 8.006], [-1.995, 2.859, 8.017], [-10.017, 8.548, 8.026], [-4.022, 5.661, 9.993], [0.018, 5.75, 9.947], [-8.05, 11.394, 10.0], [-7.983, 5.738, 9.993], [-5.972, 7.022, 10.018], [-2.025, 6.965, 9.971], [-10.041, 6.953, 10.008], [-1.993, 1.331, 10.059], [-5.913, 8.615, 11.982], [-2.04, 2.975, 11.997], [-2.025, 8.533, 11.927], [-10.108, 8.466, 12.025], [-4.075, 4.422, 12.024], [-8.055, 9.956, 11.904], [0.014, 4.461, 11.906], [-7.944, 4.486, 11.979], [-10.568, 7.248, 14.773], [0.15, 5.495, 14.469], [-4.725, 4.297, 14.915], [-5.983, 8.122, 14.883], [-2.274, 7.355, 14.665], [-8.144, 10.348, 14.623], [-7.584, 5.501, 14.595], [-1.333, 2.853, 14.94], [0.646, 5.829, 18.025], [-4.346, 4.463, 18.099], [-5.32, 8.72, 18.136], [-10.288, 7.323, 18.075], [-2.79, 7.061, 18.106], [-7.787, 5.603, 18.079], [-8.817, 9.951, 18.083], [-1.843, 2.727, 18.118], [-1.337, 2.995, 21.287], [-2.386, 7.244, 21.302], [-7.395, 5.841, 21.275], [-8.387, 10.135, 21.289], [-4.865, 4.164, 21.32], [-5.839, 8.456, 21.295], [-10.824, 7.036, 21.3], [0.191, 5.615, 21.302], [0.592, 5.798, 24.529], [-4.413, 4.421, 24.487], [-5.413, 8.658, 24.462], [-10.359, 7.283, 24.51], [-2.867, 7.021, 24.537], [-7.882, 5.535, 24.568], [3.13, 4.192, 24.51], [-1.903, 2.702, 24.46]]}, "structure_relaxed_in_r2scan": {"lattice_angstrom": [[4.002, 5.714, 0.0], [-12.006, 5.714, 0.0], [-4.252, -0.156, 42.751]], "species": ["Bi", "Bi", "Bi", "Bi", "Bi", "Bi", "Bi", "Bi", "P", "P", "P", "P", "In", "In", "In", "In", "P", "P", "P", "P", "Ga", "Ga", "Ga", "Ga", "In", "In", "In", "In", "P", "P", "P", "P", "Ga", "P", "Ga", "P", "Ga", "P", "Ga", "P", "P", "In", "P", "In", "P", "In", "P", "In", "Ga", "P", "Ga", "P", "Ga", "P", "Ga", "P", "P", "In", "P", "In", "P", "In", "P", "In", "Ga", "P", "Ga", "P", "Ga", "P", "Ga", "P", "P", "In", "P", "In", "P", "In", "P", "In", "Ga", "P", "Ga", "P", "Ga", "P", "Ga", "P", "P", "P", "P", "P", "In", "In", "In", "In", "Ga", "Ga", "Ga", "Ga", "P", "P", "P", "P", "In", "In", "In", "In", "P", "P", "P", "P", "Bi", "Bi", "Bi", "Bi", "Bi", "Bi", "Bi", "Bi", "Bi", "Bi", "Bi", "Bi", "Bi", "Bi", "Bi", "Bi", "Bi", "Bi", "Bi", "Bi", "Bi", "Bi", "Bi", "Bi", "Bi", "Bi", "Bi", "Bi", "Bi", "Bi", "Bi", "Bi"], "cartesian_positions_angstrom": [[-0.532, 4.527, -14.704], [-5.96, 2.45, -14.9], [-11.8, 5.46, -14.402], [-6.497, 7.318, -14.77], [-9.306, 8.518, -14.97], [-8.117, 4.671, -14.615], [-3.496, 5.48, -14.611], [-2.099, 1.743, -14.708], [-3.918, 4.519, -11.966], [-7.947, 10.167, -11.87], [-0.067, 4.332, -11.965], [-8.044, 4.261, -11.9], [-2.07, 2.781, -11.927], [-6.062, 8.444, -12.029], [2.031, 2.941, -12.057], [-5.897, 2.946, -12.002], [-9.976, 7.063, -10.06], [-6.016, 6.957, -9.998], [-2.007, 1.237, -9.96], [-1.946, 7.05, -10.032], [-3.952, 5.758, -9.983], [-7.95, 11.464, -9.93], [-0.009, 5.682, -9.993], [-8.034, 5.689, -9.999], [-2.012, 2.85, -8.007], [-6.002, 8.549, -8.023], [-9.987, 8.575, -8.021], [-1.982, 8.584, -8.015], [-7.981, 10.122, -7.977], [-3.985, 4.428, -8.003], [-0.002, 4.385, -7.996], [-8.009, 4.394, -7.998], [-8.004, 5.714, -6.003], [-6.003, 7.021, -6.003], [-4.002, 5.714, -6.003], [-2.001, 7.021, -6.003], [4.002, 5.714, -6.003], [-10.005, 7.021, -6.003], [0.0, 5.714, -6.003], [-2.001, 1.308, -6.003], [-8.004, 4.406, -4.002], [-6.003, 8.57, -4.002], [-4.002, 4.406, -4.002], [-6.003, 2.857, -4.002], [-8.004, 10.119, -4.002], [2.001, 2.857, -4.002], [0.0, 4.406, -4.002], [-2.001, 2.857, -4.002], [-8.004, 5.714, -2.001], [-6.003, 7.021, -2.001], [-4.002, 5.714, -2.001], [-2.001, 7.021, -2.001], [4.002, 5.714, -2.001], [-10.005, 7.021, -2.001], [0.0, 5.714, -2.001], [-2.001, 1.308, -2.001], [-8.004, 4.406, 0.0], [-6.003, 8.57, 0.0], [-4.002, 4.406, 0.0], [-6.003, 2.857, 0.0], [-8.004, 10.119, 0.0], [2.001, 2.857, 0.0], [0.0, 4.406, 0.0], [-2.001, 2.857, 0.0], [-8.004, 5.714, 2.001], [-6.003, 7.021, 2.001], [-4.002, 5.714, 2.001], [-2.001, 7.021, 2.001], [4.002, 5.714, 2.001], [-10.005, 7.021, 2.001], [0.0, 5.714, 2.001], [-2.001, 1.308, 2.001], [-8.004, 4.406, 4.002], [-6.003, 8.57, 4.002], [-4.002, 4.406, 4.002], [-6.003, 2.857, 4.002], [-8.004, 10.119, 4.002], [2.001, 2.857, 4.002], [0.0, 4.406, 4.002], [-2.001, 2.857, 4.002], [-8.004, 5.714, 6.003], [-6.003, 7.021, 6.003], [-4.002, 5.714, 6.003], [-2.001, 7.021, 6.003], [4.002, 5.714, 6.003], [-10.005, 7.021, 6.003], [0.0, 5.714, 6.003], [-2.001, 1.308, 6.003], [-4.01, 4.379, 7.983], [0.015, 4.405, 7.974], [-8.021, 10.104, 7.996], [-7.996, 4.422, 7.999], [-5.996, 8.584, 8.01], [-2.018, 8.561, 8.006], [-1.99, 2.859, 8.017], [-10.014, 8.546, 8.022], [-4.024, 5.665, 9.981], [0.038, 5.741, 9.929], [-8.054, 11.402, 9.993], [-7.972, 5.751, 9.976], [-5.964, 7.034, 10.014], [-2.02, 6.943, 9.955], [-10.036, 6.949, 9.995], [-1.99, 1.346, 10.055], [-5.916, 8.634, 11.977], [-2.008, 2.981, 12.008], [-2.046, 8.494, 11.916], [-10.111, 8.451, 12.01], [-4.088, 4.378, 11.975], [-8.065, 9.95, 11.878], [0.034, 4.471, 11.886], [-7.935, 4.483, 11.946], [-10.567, 7.292, 14.749], [0.152, 5.458, 14.481], [-4.647, 4.43, 14.796], [-6.041, 8.111, 14.869], [-2.205, 7.393, 14.692], [-8.174, 10.358, 14.572], [-7.59, 5.428, 14.568], [-1.369, 2.784, 14.92], [0.609, 5.793, 18.034], [-4.332, 4.475, 18.11], [-5.357, 8.726, 18.158], [-10.269, 7.348, 18.138], [-2.779, 7.091, 18.135], [-7.791, 5.623, 18.098], [-8.769, 9.982, 18.103], [-1.86, 2.717, 18.154], [-1.394, 2.971, 21.329], [-2.386, 7.232, 21.34], [-7.411, 5.824, 21.334], [-8.393, 10.158, 21.325], [-4.825, 4.181, 21.358], [-5.848, 8.472, 21.337], [-10.797, 7.094, 21.342], [0.203, 5.624, 21.342], [0.559, 5.76, 24.577], [-4.4, 4.42, 24.535], [-5.43, 8.67, 24.507], [-10.331, 7.308, 24.538], [-2.854, 7.039, 24.533], [-7.865, 5.567, 24.602], [3.184, 4.227, 24.581], [-1.91, 2.685, 24.476]]}}], "run_times": ["structure search with the learned potential PET-MAD, 3 runs (140 to 170 atoms): 513 to 713 s each on 16 vCPUs (AMD EPYC).", "r²SCAN relaxation in our DFT code, 3 runs (140 to 170 atoms): 154 to 235 s each on 16 vCPUs (AMD EPYC).", "r²SCAN single point in our DFT code (140 atoms): 502 s on 16 vCPUs (AMD EPYC).", "r²SCAN single point in our DFT code (170 atoms): 117 s on 60 vCPUs (Intel Xeon).", "r²SCAN single point in our DFT code (144 atoms): 147 s on 16 vCPUs (AMD EPYC)."]}